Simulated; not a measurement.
{"subject": "A step of wet etching: the Ge–Si bond of GeHF₂–SiH₃, attacked in water by HF, with 3 further water molecules", "context": "The cluster is a free molecule that stands for one site of SiGe, with no lattice to hold it. The etchant is met in dilute HF. Clusters and etchants are crossed systematically, so this needn't be a workable etch, and one step's rate isn't a film's etch rate.", "cluster_smiles": "[F][GeH:1]([F])[SiH3:2]", "etchant_smiles": "[FH:3]", "numbered_atoms": "1 is the centre, 2 leaves it, and 3 or an atom like it attacks. Protons on N, O, S and halogens are free to move, so the names are of the starting forms.", "total_charge": 0, "method": {"search": "A learned potential (OrbMol-v2), with a correction for the solvent that we fitted to DFT, searched at random for the complexes, intermediates and saddles, with protons passing directly or by way of the other molecules. It kept only paths on which the named etchant breaks the named bond, though a water may bind the centre too, and which leave the cluster's other bonds whole. So an attack by another of the molecules, on another bond or on a capping group may be faster. Most of that search ran on a quicker network that we taught to copy the potential, which then refined the lowest. All structures are closed shells, so no path by way of radicals, or of the solid's own electrons and holes, was searched.", "structures_and_vibrations": "B3LYP-D4 in PySCF, in a C-PCM continuum of water with SMD's radii (but at least 2 Å for metals), then converged the lowest candidates, followed each saddle downhill to both its ends by relaxations in short steps, and gave the vibrations, by differences of its forces. Its basis is def2-SVP on H to F, and def2-TZVP on heavier atoms without the main groups' f functions, with diffuse functions on N, chalcogens and halogens. Every structure, vibration and energy here is from DFT or beyond. ", "energies": "Final energies are single points by PySCF, in the def2-TZVPD basis with density fitting, in SMD's continuum of water at 25 °C, with SMD18's radii for Br and I and at least 2 Å for each metal. Elements past Kr have def2's scalar-relativistic core potentials, and there is no other relativity, no spin–orbit coupling and no counterpoise correction. The second continuum is C-PCM, with 1.2 times the van der Waals radii (1.32 Å for H, and at least 2.4 Å for metals) and no surface tensions. The values in a vacuum are on the same structures. There most ions with two or more negative charges don't bind their last electrons, which only the basis holds in. CCSD(T) is a composite estimate of its basis limit in a vacuum, with ωB97M-V's solvation energy added: Hartree–Fock in quadruple zeta, MP2's correlation extrapolated from triple and quadruple zeta (both by PySCF), and Psi4's DLPNO-CCSD(T) less its local MP2 in triple zeta, with its normal cut-offs, but for a tight one on pairs and looser ones on triples. The bases are jun-cc-pV(n+d)Z for H, B to F and Al to Cl, cc-pwCVnZ for the d block, and aug-cc-pwCVnZ less its highest diffuse shell for the heavier p block, with core potentials from Cu on. The d block's outer cores and the heavier p block's d shells are correlated, and other cores are frozen. On 14 small reactions of ours, the local approximation was 0.014 eV (0.6% of their mean size) from canonical CCSD(T) on average, and at most 0.04 eV (3%), and bound every complex a little too weakly.", "charges_and_bond_orders": "Charges, Wiberg's bond orders (both in intrinsic atomic orbitals) and frontier levels are ωB97M-V's in SMD. Atoms are numbered by their lines in that point's own structure, and angles are in degrees.", "free_energies": "A free energy adds to each method's energy the zero-point and thermal terms of a rigid rotor and harmonic oscillator, with Grimme's free-rotor entropy for soft modes, at 1 mol/L. Each state is the lowest arrangement that was found for it, with no symmetry number or entropy of conformers, so values are for one bond. Changes of conformer and of hydrogen bonds, the moves of protons away from an intermediate's centre or within the reactants' and products' complexes, and a metal's uptake of water are all taken to be fast.", "barriers_and_rates": "The barrier is the largest rise in free energy along the path, from the separate reactants, their complex, or any intermediate that is reached before that rise's top. B3LYP-D4, with estimated thermal terms, judges which minima off the path are so reached. But where such a minimum seemed deep enough to raise the barrier, and its way in lay within about 30 kJ/mol of that top, ωB97M-V at 25 °C settles it for all methods. Every method's barrier is along the path that is lowest by ωB97M-V, which needn't be its own lowest. Rates are Eyring's, with no tunnelling or recrossing. The continuum is that of pure water at 25 °C at every temperature, which is a rough stand-in for a hot or concentrated bath, and its own entropy is counted in the energy. Bringing molecules together costs a gas's entropy here, so a barrier from the separate reactants probably grows too fast with temperature, by roughly 15 kJ/mol in 100 K, and these rates give no reliable activation energy."}, "known_errors": "These calculations missed their check against measurements, in every method. On 31 measured rates of molecules in water, ωB97M-V's barriers are 13 kJ/mol (17%) off on average, which is over a hundredfold in rate. It orders 49 of 53 clearly different pairs of molecules' rates rightly, but its differences are about as far off as the measured ones are large. Against 19 etch rates of Si, Ge and their compounds, each taken as one site's barrier, it's 27 kJ/mol (30%) off, and orders only 16 of 21 clear pairs rightly, so it doesn't predict selectivities. Its 22 activation energies are 30 kJ/mol (51%) too low on average. No molecule tested an oxidation, fluoride's attack on Si, or any bond of Si or Ge but Si–O, and nothing tested HfO₂, ZrO₂, a low-k film or any III–V compound but AlN. For bonds of Ge, ωB97M-V rightly makes SiGe slower than Si in TMAH, but with a barrier 40 kJ/mol (46%) too high. That of Ge in H₂O₂ is 57 (83%) too high, which wrongly makes it slower than Si there, though it really etches far faster. In our own tests, three new searches in place of the one, with an earlier and less thorough way of following them up, moved 102 barriers by 4 kJ/mol (6%) on average, 13 of them by over 10, and by at most 26. Converging and vibrating the structures again in a triple-zeta basis on every atom moved 21 smaller cases' barriers by 1.2 kJ/mol (1.4%) on average, and by at most 4. The forces leave out the grid's response. Adding it, on a finer grid, moved 34 structures' free energies by 0.3 kJ/mol on average (0.4% of a typical barrier), and by at most 3.", "separate_reactants": {"about": "The zero of every level is the cluster alone at 1 mol/L, and the etchant together with its waters at 1 mol/L, each in the continuum.", "cluster": {"centre": "Ge2", "centre's_charge": 1.15, "centre's_neighbours": [{"atoms": "Ge2–Si4", "group": "SiH₃, which leaves", "length_ang": 2.399, "bond_order": 0.94, "charge": 0.45}, {"atoms": "Ge2–F1", "group": "F", "length_ang": 1.792, "bond_order": 0.61, "charge": -0.59, "hydrogen_bonds_accepted": 0, "angle_from_the_leaving_atom": 108}, {"atoms": "Ge2–F3", "group": "F", "length_ang": 1.792, "bond_order": 0.61, "charge": -0.59, "hydrogen_bonds_accepted": 0, "angle_from_the_leaving_atom": 108}, {"atoms": "Ge2–H5", "group": "H", "length_ang": 1.532, "bond_order": 0.91, "charge": -0.08, "angle_from_the_leaving_atom": 128}], "highest_filled_eV": -10.631, "lowest_empty_eV": 1.048}, "etchant_with_its_waters": {"molecules": "HF + 3 H₂O", "highest_filled_eV": -11.694}}, "mechanism": "direct: no adduct of the new group was found to lie on the path", "lowest_path_found": [{"point": "the reactants' complex", "molecules": "GeSiH₄F₂ + HF + 3 H₂O", "free_energy_at_25_C_kJ_per_mol": {"ωB97M-V": 19.9, "PBE0-D3(BJ)": 22.2, "r²SCAN-D4": 18.2, "LC-ωPBE-D3(BJ)": 22.4, "CCSD(T)": 25.8, "ωB97M-V in C-PCM": 21.0}, "energy_without_thermal_terms_by_ωB97M-V_kJ_per_mol": -28.0, "centre": "Ge2", "centre's_charge": 1.11, "centre's_neighbours": [{"atoms": "Ge2–Si4", "group": "SiH₃, which leaves", "length_ang": 2.394, "bond_order": 0.94, "charge": 0.46}, {"atoms": "Ge2–F1", "group": "F", "length_ang": 1.807, "bond_order": 0.58, "charge": -0.57, "hydrogen_bonds_accepted": 1, "angle_from_the_leaving_atom": 110}, {"atoms": "Ge2–F3", "group": "F", "length_ang": 1.809, "bond_order": 0.58, "charge": -0.61, "hydrogen_bonds_accepted": 0, "angle_from_the_leaving_atom": 106}, {"atoms": "Ge2–H9", "group": "H", "length_ang": 1.528, "bond_order": 0.92, "charge": -0.08, "angle_from_the_leaving_atom": 131}], "imaginary_modes_counted_as_real_per_cm": ["22i"]}, {"point": "saddle 1", "what": "Between the two ends of its descents, Ge2–F5 forms, Ge2–Si4 breaks, H15 moves from F5 to O6, H17 moves from O8 to Si4 and H18 moves from O6 to O8.", "unstable_mode_per_cm": "1192i", "that_mode_mostly_changes": ["O8–H17", "Si4–H17"], "free_energy_at_25_C_kJ_per_mol": {"ωB97M-V": 186.1, "PBE0-D3(BJ)": 181.4, "r²SCAN-D4": 160.0, "LC-ωPBE-D3(BJ)": 188.6, "CCSD(T)": 206.3, "ωB97M-V in C-PCM": 191.6}, "energy_without_thermal_terms_by_ωB97M-V_kJ_per_mol": 142.3, "centre": "Ge2", "centre's_charge": 1.37, "centre's_neighbours": [{"atoms": "Ge2–Si4", "group": "SiH₄, which leaves", "length_ang": 2.646, "bond_order": 0.42, "charge": 0.55}, {"atoms": "Ge2–F1", "group": "F", "length_ang": 1.847, "bond_order": 0.5, "charge": -0.63, "hydrogen_bonds_accepted": 0, "angle_from_the_leaving_atom": 80}, {"atoms": "Ge2–F3", "group": "F", "length_ang": 1.783, "bond_order": 0.61, "charge": -0.58, "hydrogen_bonds_accepted": 0, "angle_from_the_leaving_atom": 107}, {"atoms": "Ge2–F5", "group": "F", "length_ang": 1.878, "bond_order": 0.46, "charge": -0.61, "hydrogen_bonds_accepted": 1, "angle_from_the_leaving_atom": 82}, {"atoms": "Ge2–H9", "group": "H", "length_ang": 1.521, "bond_order": 0.89, "charge": -0.08, "angle_from_the_leaving_atom": 139}], "other_changing_bonds": [{"atoms": "Si4–H17", "length_ang": 1.741, "bond_order": 0.45}, {"atoms": "O8–H17", "length_ang": 1.445, "bond_order": 0.21}]}, {"point": "the products' complex", "molecules": "GeH₃OF₃ + SiH₄ + 2 H₂O", "free_energy_at_25_C_kJ_per_mol": {"ωB97M-V": -3.3, "PBE0-D3(BJ)": 18.3, "r²SCAN-D4": 1.0, "LC-ωPBE-D3(BJ)": 6.9, "CCSD(T)": 9.7, "ωB97M-V in C-PCM": 5.9}, "energy_without_thermal_terms_by_ωB97M-V_kJ_per_mol": -48.5, "centre": "Ge2", "centre's_charge": 1.63, "centre's_neighbours": [{"atoms": "Ge2–Si4", "group": "SiH₄, which leaves", "length_ang": 4.296, "bond_order": 0, "charge": 0.58}, {"atoms": "Ge2–F1", "group": "F", "length_ang": 1.813, "bond_order": 0.56, "charge": -0.62, "hydrogen_bonds_accepted": 0}, {"atoms": "Ge2–F3", "group": "F", "length_ang": 1.767, "bond_order": 0.62, "charge": -0.58, "hydrogen_bonds_accepted": 0}, {"atoms": "Ge2–F5", "group": "F", "length_ang": 1.778, "bond_order": 0.6, "charge": -0.56, "hydrogen_bonds_accepted": 1}, {"atoms": "Ge2–O6", "group": "OH₂", "length_ang": 2.08, "bond_order": 0.36, "charge": -0.69, "hydrogen_bonds_accepted": 0}, {"atoms": "Ge2–H9", "group": "H", "length_ang": 1.515, "bond_order": 0.88, "charge": -0.09}]}], "barrier": {"at_25_C_kJ_per_mol": {"ωB97M-V": 186.1, "PBE0-D3(BJ)": 181.4, "r²SCAN-D4": 160.0, "LC-ωPBE-D3(BJ)": 188.6, "CCSD(T)": 206.3, "ωB97M-V in C-PCM": 191.6}, "range_over_the_methods_kJ_per_mol": 46.3, "that_range_as_percent_of_ωB97M-V's_barrier": 25, "by_ωB97M-V_it_runs": "from the separate reactants to saddle 1", "its_parts_by_ωB97M-V_kJ_per_mol": {"energy_in_a_vacuum": 156.1, "the_continuum": -13.8, "zero_point_energy": -3.8, "thermal_enthalpy": 2.7, "minus_T_times_entropy": 44.8}, "the_same_rise_by_the_structures'_B3LYP-D4_kJ_per_mol": 195.5}, "rates": [{"celsius": 25, "barrier_by_ωB97M-V_kJ_per_mol": 186.1, "log10_of_the_rate_per_second_with_1_mol_per_L_of_etchant": {"ωB97M-V": -19.8, "PBE0-D3(BJ)": -19.0, "r²SCAN-D4": -15.2, "LC-ωPBE-D3(BJ)": -20.2, "CCSD(T)": -23.3, "ωB97M-V in C-PCM": -20.8}, "log10_of_the_dilute_rate_constant_from_the_separate_reactants_by_ωB97M-V_L_per_mol_s": -19.8}, {"celsius": 80, "barrier_by_ωB97M-V_kJ_per_mol": 194.9, "log10_of_the_rate_per_second_with_1_mol_per_L_of_etchant": {"ωB97M-V": -16.0, "PBE0-D3(BJ)": -15.3, "r²SCAN-D4": -12.1, "LC-ωPBE-D3(BJ)": -16.3, "CCSD(T)": -19.0, "ωB97M-V in C-PCM": -16.8}}], "another_path": {"mechanism": "associative: the centre takes a new group, and the bond breaks afterwards", "points": ["the reactants' complex", {"point": "saddle 2", "what": "Between the two ends of its descents, Ge2–F5 forms and H13 moves from F5 to O6.", "unstable_mode_per_cm": "124i", "that_mode_mostly_changes": ["O6–H13", "F5–H13", "Ge2–F5"], "free_energy_at_25_C_kJ_per_mol": {"ωB97M-V": 22.6, "PBE0-D3(BJ)": 23.5, "r²SCAN-D4": 17.3, "LC-ωPBE-D3(BJ)": 23.9, "CCSD(T)": 33.3, "ωB97M-V in C-PCM": 25.1}, "energy_without_thermal_terms_by_ωB97M-V_kJ_per_mol": -26.7, "centre": "Ge2", "centre's_charge": 1.11, "centre's_neighbours": [{"atoms": "Ge2–Si4", "group": "SiH₃, which leaves", "length_ang": 2.388, "bond_order": 0.94, "charge": 0.45}, {"atoms": "Ge2–F1", "group": "F", "length_ang": 1.809, "bond_order": 0.58, "charge": -0.57, "hydrogen_bonds_accepted": 1, "angle_from_the_leaving_atom": 112}, {"atoms": "Ge2–F3", "group": "F", "length_ang": 1.829, "bond_order": 0.55, "charge": -0.63, "hydrogen_bonds_accepted": 0, "angle_from_the_leaving_atom": 104}, {"atoms": "Ge2–F5", "group": "F", "length_ang": 2.353, "bond_order": 0.17, "charge": -0.59, "hydrogen_bonds_accepted": 1, "angle_from_the_leaving_atom": 79}, {"atoms": "Ge2–H9", "group": "H", "length_ang": 1.526, "bond_order": 0.92, "charge": -0.08, "angle_from_the_leaving_atom": 133}], "other_changing_bonds": [{"atoms": "F5–H13", "length_ang": 1.147, "bond_order": 0.4}, {"atoms": "O6–H13", "length_ang": 1.2, "bond_order": 0.42}]}, {"point": "intermediate 1", "what": "an adduct", "molecules": "GeSiH₄F₃⁻ + H₃O⁺ + 2 H₂O", "free_energy_at_25_C_kJ_per_mol": {"ωB97M-V": 22.1, "PBE0-D3(BJ)": 23.5, "r²SCAN-D4": 16.4, "LC-ωPBE-D3(BJ)": 23.7, "CCSD(T)": 36.5, "ωB97M-V in C-PCM": 28.0}, "energy_without_thermal_terms_by_ωB97M-V_kJ_per_mol": -33.9, "centre": "Ge2", "centre's_charge": 1.12, "centre's_neighbours": [{"atoms": "Ge2–Si4", "group": "SiH₃, which leaves", "length_ang": 2.389, "bond_order": 0.94, "charge": 0.42}, {"atoms": "Ge2–F1", "group": "F", "length_ang": 1.822, "bond_order": 0.56, "charge": -0.58, "hydrogen_bonds_accepted": 1, "angle_from_the_leaving_atom": 114}, {"atoms": "Ge2–F3", "group": "F", "length_ang": 2.063, "bond_order": 0.32, "charge": -0.63, "hydrogen_bonds_accepted": 1, "angle_from_the_leaving_atom": 86}, {"atoms": "Ge2–F5", "group": "F", "length_ang": 1.879, "bond_order": 0.48, "charge": -0.67, "hydrogen_bonds_accepted": 0, "angle_from_the_leaving_atom": 98}, {"atoms": "Ge2–H9", "group": "H", "length_ang": 1.529, "bond_order": 0.91, "charge": -0.1, "angle_from_the_leaving_atom": 135}], "imaginary_modes_counted_as_real_per_cm": ["59i"]}, {"point": "saddle 3", "what": "Between the two ends of its descents, Ge2–Si4 breaks, H14 moves from O8 to Si4, H16 moves from O7 to O6 and H17 moves from O6 to O8.", "unstable_mode_per_cm": "1233i", "that_mode_mostly_changes": ["O8–H14", "Si4–H14"], "free_energy_at_25_C_kJ_per_mol": {"ωB97M-V": 189.5, "PBE0-D3(BJ)": 182.9, "r²SCAN-D4": 162.4, "LC-ωPBE-D3(BJ)": 190.8, "CCSD(T)": 210.1, "ωB97M-V in C-PCM": 192.1}, "energy_without_thermal_terms_by_ωB97M-V_kJ_per_mol": 143.6, "centre": "Ge2", "centre's_charge": 1.36, "centre's_neighbours": [{"atoms": "Ge2–Si4", "group": "SiH₄, which leaves", "length_ang": 2.633, "bond_order": 0.44, "charge": 0.55}, {"atoms": "Ge2–F1", "group": "F", "length_ang": 1.848, "bond_order": 0.5, "charge": -0.63, "hydrogen_bonds_accepted": 0, "angle_from_the_leaving_atom": 84}, {"atoms": "Ge2–F3", "group": "F", "length_ang": 1.883, "bond_order": 0.45, "charge": -0.61, "hydrogen_bonds_accepted": 1, "angle_from_the_leaving_atom": 79}, {"atoms": "Ge2–F5", "group": "F", "length_ang": 1.783, "bond_order": 0.61, "charge": -0.58, "hydrogen_bonds_accepted": 0, "angle_from_the_leaving_atom": 106}, {"atoms": "Ge2–H9", "group": "H", "length_ang": 1.521, "bond_order": 0.89, "charge": -0.08, "angle_from_the_leaving_atom": 139}], "other_changing_bonds": [{"atoms": "Si4–H14", "length_ang": 1.759, "bond_order": 0.43}, {"atoms": "O8–H14", "length_ang": 1.421, "bond_order": 0.22}], "other_imaginary_modes_counted_as_real_per_cm": ["16i"]}, "the products' complex"], "barrier_at_25_C_kJ_per_mol": {"ωB97M-V": 189.5, "PBE0-D3(BJ)": 182.9, "r²SCAN-D4": 162.4, "LC-ωPBE-D3(BJ)": 190.8, "CCSD(T)": 210.1, "ωB97M-V in C-PCM": 192.1}}, "other_minima": [{"point": "intermediate 2", "what": "an adduct", "molecules": "GeSiH₆OF₂ + HF + 2 H₂O", "free_energy_at_25_C_kJ_per_mol": {"ωB97M-V": 24.2, "PBE0-D3(BJ)": 26.5, "r²SCAN-D4": 23.4, "LC-ωPBE-D3(BJ)": 26.9, "CCSD(T)": 30.4, "ωB97M-V in C-PCM": 22.5}, "energy_without_thermal_terms_by_ωB97M-V_kJ_per_mol": -26.6, "centre": "Ge2", "centre's_charge": 1.09, "centre's_neighbours": [{"atoms": "Ge2–Si4", "group": "SiH₃, which leaves", "length_ang": 2.389, "bond_order": 0.94, "charge": 0.46}, {"atoms": "Ge2–F1", "group": "F", "length_ang": 1.811, "bond_order": 0.58, "charge": -0.57, "hydrogen_bonds_accepted": 1, "angle_from_the_leaving_atom": 112}, {"atoms": "Ge2–F3", "group": "F", "length_ang": 1.83, "bond_order": 0.55, "charge": -0.63, "hydrogen_bonds_accepted": 0, "angle_from_the_leaving_atom": 103}, {"atoms": "Ge2–O8", "group": "OH₂", "length_ang": 2.448, "bond_order": 0.19, "charge": -0.75, "hydrogen_bonds_accepted": 0, "angle_from_the_leaving_atom": 80}, {"atoms": "Ge2–H9", "group": "H", "length_ang": 1.527, "bond_order": 0.91, "charge": -0.09, "angle_from_the_leaving_atom": 133}]}], "net_reaction": {"about": "That bond's reaction with the neutral reagent, between separate molecules in the continuum with no explicit water, each at 1 mol/L but for water, which is pure. Against eight measured equilibria, ωB97M-V's net reactions are 28 kJ/mol (109%) too favourable for the four in which HF replaces a borate's OH, and 6 (47%) off on average for the rest. Against the NBS tables (Wagman et al., J. Phys. Chem. Ref. Data 11, Suppl. 2, 1982), ωB97M-V in SMD hydrates a lone HF 14 kJ/mol (43%) too weakly, and a water 4 kJ/mol (16%) too strongly, which by itself makes the side with HF too high.", "smiles": "F + [F][GeH]([F])[SiH3] >> [F][GeH]([F])[F] + [SiH4]", "free_energy_at_25_C_kJ_per_mol": {"ωB97M-V": -46.9, "PBE0-D3(BJ)": -32.7, "r²SCAN-D4": -47.9, "LC-ωPBE-D3(BJ)": -40.2, "CCSD(T)": -40.5, "ωB97M-V in C-PCM": -40.7}, "energy_without_thermal_terms_by_ωB97M-V_kJ_per_mol": -39.6}, "other_saddles_or_held_points": {"about": "These are the structures' own B3LYP-D4 energies, with no thermal terms, above the reactants' complex. None is on the paths above.", "list": [{"between": ["the reactants' complex", "intermediate 2"], "is_a_saddle": false, "energy_kJ_per_mol": 8.5, "changing_bonds_ang": ["Ge–O 3.46"]}, {"between": ["the reactants' complex", "an adduct"], "is_a_saddle": true, "energy_kJ_per_mol": 64.9, "changing_bonds_ang": ["Ge–F 1.99", "Ge–O 2.28", "F–H 1.53", "O–H 1.23", "O–H 1.19"]}, {"between": ["the products' complex", "intermediate 2"], "is_a_saddle": true, "energy_kJ_per_mol": 184.9, "changing_bonds_ang": ["Ge–Si 3.07", "Si–H 1.99"]}, {"between": ["the products' complex", "an adduct"], "is_a_saddle": true, "energy_kJ_per_mol": 186.0, "changing_bonds_ang": ["Ge–Si 3.08", "Si–H 1.95", "O–H 1.17"]}]}, "starts_in_the_search": 8060, "series": ["Ge–SiH₃, with H or F on the centre, in which what changes is the number of F groups on the centre", "GeHF₂–SiH₃ with each etchant"], "structures_ang": {"the separate cluster": ["F -2.261 0.226 0.529", "Ge -0.647 0.895 0.132", "F -0.197 1.539 1.743", "Si 0.812 -0.946 -0.356", "H -0.934 2.135 -0.721", "H 2.183 -0.404 -0.483", "H 0.347 -1.556 -1.623", "H 0.698 -1.888 0.780"], "the reactants' complex": ["F -0.821 -1.660 -0.582", "Ge -1.835 -0.368 -1.336", "F -3.419 -0.995 -0.728", "Si -1.472 1.726 -0.235", "F 0.492 0.424 -2.181", "O 2.460 -0.007 -0.900", "O 2.046 0.138 1.712", "O -0.242 -1.291 2.108", "H -1.898 -0.713 -2.823", "H -2.617 1.967 0.674", "H -1.404 2.771 -1.282", "H -0.206 1.626 0.521", "H 1.344 0.221 -1.612", "H 2.296 0.044 0.091", "H 2.794 -0.903 -1.071", "H -0.480 -1.542 1.194", "H 1.854 1.055 1.963", "H -0.108 -2.130 2.575", "H 1.216 -0.364 1.912"], "saddle 1": ["F 0.099 -1.562 -2.101", "Ge -0.129 0.195 -1.577", "F 0.094 0.720 -3.265", "Si 2.280 -0.264 -0.584", "F 0.267 1.950 -1.037", "O -0.499 2.186 1.608", "O -1.911 -2.089 1.028", "O 0.147 -0.422 1.453", "H -1.579 0.145 -1.119", "H 2.641 0.083 -1.979", "H 2.831 0.719 0.370", "H 2.608 -1.667 -0.265", "H -0.648 -1.018 1.355", "H -1.440 2.412 1.682", "H -0.285 2.300 0.658", "H -2.413 -1.753 0.268", "H 0.689 -0.266 0.123", "H -0.189 0.498 1.642", "H -2.564 -2.165 1.741"], "the products' complex": ["F -1.531 3.187 0.578", "Ge -0.292 2.048 -0.098", "F 0.955 2.701 0.970", "Si -2.245 -1.449 -1.652", "F -1.102 0.653 0.649", "O 1.231 0.733 -0.623", "O 2.614 -0.327 1.370", "O 0.140 -1.682 1.788", "H -0.455 2.366 -1.570", "H -2.774 -2.371 -2.689", "H -0.768 -1.378 -1.778", "H -2.610 -1.960 -0.310", "H 1.047 -1.325 1.725", "H 0.940 -0.002 -1.191", "H 1.770 0.327 0.123", "H 2.865 0.326 2.045", "H 3.441 -0.772 1.123", "H -2.826 -0.100 -1.857", "H -0.401 -0.974 1.397"], "saddle 2": ["F -0.843 -1.676 -0.555", "Ge -1.757 -0.341 -1.365", "F -3.382 -0.932 -0.767", "Si -1.467 1.744 -0.238", "F 0.391 0.272 -2.104", "O 2.390 0.024 -0.900", "O 2.039 0.148 1.663", "O -0.201 -1.316 2.107", "H -1.881 -0.709 -2.841", "H -2.641 1.989 0.633", "H -1.360 2.800 -1.271", "H -0.229 1.657 0.565", "H 1.358 0.134 -1.502", "H 2.241 0.074 0.109", "H 2.780 -0.847 -1.083", "H -0.468 -1.546 1.195", "H 1.840 1.061 1.927", "H -0.030 -2.165 2.544", "H 1.221 -0.372 1.884"], "intermediate 1": ["F -1.219 2.032 -0.738", "Ge -2.213 0.768 0.119", "F -0.688 0.759 1.509", "Si -1.553 -1.477 -0.361", "F -3.525 0.930 -1.216", "O 2.460 -1.856 0.702", "O 1.690 0.613 0.891", "O 1.391 1.629 -1.447", "H -3.065 1.427 1.205", "H -2.460 -2.090 -1.360", "H -0.169 -1.432 -0.893", "H -1.579 -2.259 0.899", "H 0.445 1.861 -1.327", "H 2.398 -2.329 1.548", "H 1.880 -2.348 0.098", "H 0.701 0.650 1.194", "H 1.973 -0.364 0.824", "H 1.685 1.012 -0.053", "H 1.849 2.472 -1.595"], "saddle 3": ["F 1.204 0.088 2.810", "Ge -0.279 0.055 1.708", "F -1.645 -0.586 0.581", "Si 0.833 -2.132 0.751", "F -1.276 -0.458 3.095", "O 0.218 1.782 -2.076", "O -2.269 0.781 -1.679", "O 1.775 0.310 -0.594", "H -0.392 1.532 1.361", "H 2.278 -2.323 0.988", "H 0.027 -2.721 1.846", "H 0.372 -2.580 -0.577", "H -2.933 1.454 -1.463", "H 0.990 -0.431 0.331", "H 0.437 1.687 -3.016", "H -0.714 1.451 -1.985", "H 1.170 0.892 -1.169", "H 2.330 0.913 -0.069", "H -2.125 0.287 -0.843"], "intermediate 2": ["F 1.413 -0.858 -0.227", "Ge 0.440 -0.697 1.292", "F 1.917 -0.452 2.344", "Si -0.408 -2.807 2.024", "F -2.155 1.508 -1.096", "O -0.233 2.937 -1.212", "O 1.856 1.381 -1.767", "O -1.429 -0.961 -0.266", "H -0.135 0.717 1.334", "H 0.513 -3.366 3.040", "H -1.751 -2.574 2.603", "H -0.486 -3.691 0.839", "H -1.332 2.133 -1.162", "H -0.319 3.585 -1.930", "H 0.576 2.387 -1.431", "H 1.756 0.573 -1.223", "H -1.229 -1.497 -1.050", "H -1.699 -0.079 -0.612", "H 2.706 1.762 -1.497"]}, "run_times": ["search by a learned potential (OrbMol-v2) plus a model of solvation, 3 runs (11 to 19 atoms): 125 to 1,091 s each on 16 vCPUs (AMD EPYC).", "convergence of saddles, with the descents to their ends, by B3LYP-D4 in C-PCM water, in PySCF, 7 runs (19 atoms): 218 to 711 s each on 8 vCPUs (AMD EPYC, Intel Xeon).", "relaxation of the lowest candidates by B3LYP-D4 in C-PCM water, in PySCF, 6 runs (19 atoms): 37 to 416 s each on 8 vCPUs (AMD EPYC, Intel Xeon).", "vibrations by B3LYP-D4 in C-PCM water, in PySCF, 8 runs (19 atoms): 281 to 437 s each on 16 vCPUs (AMD EPYC, Intel Xeon).", "def2-TZVPD single points in PySCF, in four functionals in SMD water, and in ωB97M-V also in C-PCM and a vacuum, 16 runs (2 to 19 atoms): 11 to 428 s each on 4 vCPUs (AMD EPYC, Intel Xeon).", "search by a learned potential (OrbMol-v2) plus a model of solvation, 4 runs (2 to 8 atoms): 11 to 19 s each on 4 vCPUs (AMD EPYC).", "relaxation of the lowest candidates by B3LYP-D4 in C-PCM water, in PySCF, 9 runs (2 to 11 atoms): 12 to 117 s each on 4 vCPUs (AMD EPYC, Intel Xeon).", "vibrations by B3LYP-D4 in C-PCM water, in PySCF, 6 runs (2 to 11 atoms): 7 to 113 s each on 4 vCPUs (AMD EPYC, Intel Xeon)."]}